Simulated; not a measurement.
{"formula": "HgPdF4", "space_group": "P2_1/c", "property": "altermagnetism and spin splitting", "method": {"name": "r²SCAN", "program": "dft", "known_error": "Its classing of a given order agreed with a second analysis for all 137 antiferromagnets in our tests, and r²SCAN overstated the largest splitting by 40% in the one metal that we set against photoemission (Yang et al., arXiv:2405.12575)."}, "notes": ["These values belong to the calculated collinear order, which may well not be the real one, and another order would have others.", "In the calculated order, spins are opposed in all of the Pd–Pd pairs at 3.90 Å and in none at 5.46 Å. The real crystal's pattern can be another.", "The remaining notes are on the crystal's structure and ground state.", "With spin–orbit coupling a gap in r²SCAN is usually too narrow, so it needn't be nearer the real one than the gap without.", "r²SCAN can choose the wrong magnetic order, or give one to a crystal that really has none."], "caution": "Some of these results are doubtful; see the notes after them.", "structure": {"cell": {"a": 5.493, "b": 5.458, "c": 5.58, "beta": 92.07}, "sites": [["Hg", "2a", 0, 0, 0], ["Pd", "2d", 0.5, 0, 0.5], ["F", "4e", 0.1673, 0.1689, 0.3652], ["F", "4e", 0.3429, 0.6891, 0.3009]], "relaxed_in": "r²SCAN", "starting_structure": "a calculated one from the Materials Project"}, "values": {"is_altermagnet": true, "largest_spin_moment_within_a_sphere_μB": 1.37, "wave_type": "d", "mean_splitting_in_the_top_1_eV_of_filled_states_eV": 0.027, "mean_splitting_in_the_bottom_1_eV_of_empty_states_eV": 0.089, "largest_splitting_in_those_filled_states_eV": 0.138, "is_clearly_below_other_sorts_of_order": false, "best_other_order_less_best_altermagnet_meV_per_magnetic_atom": null}, "ground_state": {"method": "r²SCAN", "program": "dft", "energy_above_hull_meV_per_atom": 14, "magnetic_order": "antiferromagnetic"}, "notes_on_the_results": {"notes": ["It is an altermagnet, of d-wave type. No translation or inversion takes one spin's atoms to the other's, but a twofold screw rotation does. So the two spins' bands are split, with a sign that changes across two surfaces through Γ. Of the orders that were searched, the best that isn't an altermagnet came out no higher than it. That compares the best order of each sort on the structure and k-points of the search's rougher runs, and so leaves out what each gains by relaxing. An order that alternates from cell to cell is no altermagnet. For each of the 7 distinct ways to double the cell, the one that is most like this order was also run, with no atom moved from this order's own relaxed structure. The lowest of those, which alternates across the (100) planes, lies within 0.5 meV per Pd of it, which is too close to rank.", "The splittings leave out spin–orbit coupling, and are between each band and the same band of the other spin at its k-point. A mean splitting is over a mesh of 1,009 k-points that is skewed to keep off the planes where symmetry allows no splitting. The largest splitting found in the top 1 eV of the filled states is 0.14 eV, between −0.45 and −0.31 eV from the valence top, at a point near k = (0.05, 0.37, 0.24). Bands are paired in order of energy, which understates a splitting where they cross. Here k is in the reciprocal axes of the conventional cell.", "The remaining notes are on the crystal's structure and ground state.", "Without a U, the gap in r²SCAN of a compound with moments on an open d shell can be several times too narrow."]}, "run_times": {"this_property": ["r²SCAN single point with band energies (12 atoms, 250 k-points, bands at 504 k-points, spin-polarised): 46 s on 16 vCPUs (Intel Xeon).", "r²SCAN single point, 8 runs (spin-polarised): from 16 s (12 atoms, 128 k-points) to 32 s (24 atoms, 64 k-points) on 16 vCPUs (Intel Xeon), summing to 3.1 min.", "Together these used 62 vCPU-minutes."]}}